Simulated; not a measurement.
{"formula": "MgHfRhIn", "space_group": "P4mm", "property": "orbital make-up of the electronic states", "method": {"name": "r²SCAN, with Löwdin's projections of the states", "program": "our DFT code", "known_error": "In our tests on 61 crystals, our DFT code and VASP agreed within 0.05 eV on a centre and 1 point on a share nine times in ten, but another choice of orbitals often changes a share by 10 to 60% of itself, and typically moves a centre by 0.1 eV, or by 0.3 for an early metal's d and 0.7 for a metal's p."}, "notes": ["Our DFT code projects the states on free atoms' orbitals, made orthogonal by Löwdin's method, and our own script averages over energy, so counts and shares are approximate.", "A shell's centre is the mean energy of the middle 80% of its filled states, over all its element's atoms, and its marks are the means around their 10% and 90% points. Its count includes its share of the bonds, so a formally empty shell has one too.", "Energies are from the Fermi level, and states are counted down to −12 eV, or −17 for Hf 5d, In 5s and In 5p. A shell may have gaps between its marks, so its centre is a mean and needn't be a level. Weight in a distant band can pull a mark far out, and the centre too.", "Densities of states are of both spins, and are converged to about 5%, except beside narrow peaks and in dips. Those at the Fermi level are averaged over about 0.1 eV, so beside a steep edge they take in its tail.", "The rest of the states lies in shells that aren't named, such as most elements' outer s, or in no orbital, as between the atoms. Most metals' empty p shells aren't projected on, so their neighbours' counts and shares take in part of that weight.", "These states are calculated without spin–orbit coupling, which would split Hf 5d and In 5p."], "caution": "The crystal's structure or ground state is in some doubt; see the notes after the results.", "values": {"filled_shells": {"Hf 5d": {"electrons_per_atom": 3.0, "centre_eV": -2.7, "lower_mark_eV": -5.1, "upper_mark_eV": -0.5}, "Rh 4d": {"electrons_per_atom": 8.5, "centre_eV": -3.12, "lower_mark_eV": -4.4, "upper_mark_eV": -1.8}, "In 5s": {"electrons_per_atom": 1.2, "centre_eV": -6.11, "lower_mark_eV": -8.9, "upper_mark_eV": -2.4}, "In 5p": {"electrons_per_atom": 2.6, "centre_eV": -3.14, "lower_mark_eV": -7.0, "upper_mark_eV": -0.8}}, "states_at_the_fermi_level_per_eV_per_atom": 0.33, "mean_states_per_eV_per_atom_in_ranges_from_the_fermi_level": {"−1.5 to 0 eV": 0.42, "−0.3 to 0 eV": 0.28, "0 to 0.3 eV": 0.46, "0 to 1.5 eV": 0.57}, "shares_at_the_fermi_level_percent": {"Hf 5d": 43, "Rh 4d": 29, "In 5p": 13, "In 5s": 2, "the rest": 12}, "states_at_the_fermi_level_per_eV_per_atom_of_its_element": {"Hf 5d": 0.57, "Rh 4d": 0.38, "In 5s": 0.031, "In 5p": 0.17}}, "structure": {"cell": {"a": 3.168, "c": 7.517}, "sites": [["Mg", "1a", 0, 0, 0], ["Hf", "1a", 0, 0, 0.4238], ["Rh", "1b", 0.5, 0.5, 0.2152], ["In", "1b", 0.5, 0.5, 0.7149]], "relaxed_in": "r²SCAN", "starting_structure": "a calculated one from the Alexandria database"}, "ground_state": {"method": "r²SCAN", "program": "our DFT code", "energy_above_hull_meV_per_atom": 45, "magnetic_order": "ferromagnetic", "kind_of_order_is_decided_in_this_method": false}, "notes_on_the_results": {"notes": ["Within 1.5 eV of the Fermi level the density of states, per eV and atom and averaged over about 0.1 eV, is highest (0.82) at +0.60 eV. It stays above half of that from +0.08 to +1.38 eV. Within 1.5 eV of the Fermi level it is lowest (0.26) at −0.10 eV.", "The remaining notes are on the crystal's structure and ground state.", "The magnetic order is undecided, since the lowest states are too close to rank with confidence. DFT often gives a metal weak moments that the real one lacks, so this one's may not be real."]}, "run_times": {"this_property": ["Our DFT code, r²SCAN single point with density of states (4 atoms, 605 k-points, 3,969-point k-mesh for the density of states, spin-polarised): 95 s on 4 vCPUs (AMD EPYC)."]}}